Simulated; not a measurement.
{"formula": "Zn2InGa6", "space_group": "P4/mmm", "property": "electric field gradients and quadrupole couplings", "method": {"name": "r²SCAN", "program": "dft", "known_error": "In our tests on 74 crystals, 83 quadrupole couplings of various elements lay typically 10% from the measured ones, and within 25% four times in five, though small ones can be far off."}, "notes": ["The gradients are for atoms at rest. Vzz is the tensor's principal value of largest size. A coupling is the size of eQVzz/h, for the isotope's tabulated quadrupole moment Q (Stone, IAEA, INDC(NDS)-0833, 2021). A site's number counts its element's sites in the structure's order.", "Spin–orbit coupling is left out, which can move the gradients at and beside In. In our tests it moved some heavy elements' by next to nothing, and Bi's in Bi₂Se₃ by over half."], "caution": "Some of these results are doubtful; see the notes after them.", "structure": {"cell": {"a": 3.923, "c": 10.726}, "sites": [["Zn", "2g", 0, 0, 0.1154], ["In", "1c", 0.5, 0.5, 0], ["Ga", "1b", 0, 0, 0.5], ["Ga", "1d", 0.5, 0.5, 0.5], ["Ga", "4i", 0, 0.5, 0.286]], "relaxed_in": "r²SCAN", "starting_structure": "a calculated one from the Alexandria database"}, "values": {"sites": {"Zn": {"Vzz_1e21_V_per_m2": -3.69, "asymmetry": 0.0, "isotope": "67Zn", "quadrupole_coupling_size_MHz": 10.9, "highest_NQR_line_MHz": 3.27}, "In": {"Vzz_1e21_V_per_m2": 6.34, "asymmetry": 0.0, "isotope": "115In", "quadrupole_coupling_size_MHz": 118, "highest_NQR_line_MHz": 19.7}, "Ga1": {"Vzz_1e21_V_per_m2": 1.79, "asymmetry": 0.0, "Vzz_axis": "along c", "isotope": "69Ga", "quadrupole_coupling_size_MHz": 7.39, "highest_NQR_line_MHz": 3.69}, "Ga2": {"Vzz_1e21_V_per_m2": 2.8, "asymmetry": 0.0, "Vzz_axis": "along c", "isotope": "69Ga", "quadrupole_coupling_size_MHz": 11.6, "highest_NQR_line_MHz": 5.78}, "Ga3": {"Vzz_1e21_V_per_m2": -2.7, "asymmetry": 0.67, "Vzz_axis": "at right angles to c", "isotope": "69Ga", "quadrupole_coupling_size_MHz": 11.2, "highest_NQR_line_MHz": 5.99}}}, "ground_state": {"method": "r²SCAN", "program": "dft", "energy_above_hull_meV_per_atom": 117, "magnetic_order": "none"}, "notes_on_the_results": {"notes": ["At Ga1, a coarser mesh of k-points changes the gradient by 11%.", "At Ga3, a coarser mesh of k-points changes the gradient by 7%.", "By Löwdin's projections, Ga1's p orbital along the axis of Vzz holds 0.56 electrons, and the two across it 0.61 each on average; Ga2's p orbital along the axis of Vzz holds 0.54 electrons, and the two across it 0.61 each on average; Ga3's p orbital along the axis of Vzz holds 0.73 electrons, and the two across it 0.67 each on average. These counts move charge from anions to cations, so they compare only between sites with like neighbours, and to about 0.03 electron. In our tests an imbalance of under 0.2 electron followed the gradient poorly.", "At Zn and In, a coarser mesh of k-points may change the gradient by up to a quarter, or by 0.04 × 10²¹ V/m² where it is small."]}, "run_times": {"this_property": ["r²SCAN single point with electric field gradients (9 atoms, 2,420 k-points): 9 s on 16 vCPUs (AMD EPYC).", "r²SCAN single point with electric field gradients (9 atoms, 1,152 k-points): 33 s on 4 vCPUs (Intel Xeon).", "r²SCAN single point (9 atoms, 576 k-points): 20 s on 4 vCPUs (AMD EPYC).", "Together these used 5.9 vCPU-minutes."]}}